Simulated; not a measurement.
{"formula": "C14H19BO4", "space_group": "P2_1", "property": "effective masses", "method": {"name": "r²SCAN+rVV10 without spin–orbit coupling or phonons, as the bare bands' conductivity masses, averaged over each edge's carriers at 300 K", "program": "The DFT code and BoltzTraP2 26.3.1"}, "notes": ["A carrier's mass is the harmonic mean over directions.", "The distance to the next band is the least at one k-point, among the states within 0.1 eV of the edge.", "A density-of-states mass gives the effective density of states at 300 K, and can lie under the conductivity mass where a band isn't parabolic.", "Values are capped at 50 mₑ. A heavier mass is only rough, and the interpolation's noise can make it far too light.", "Coordinates of k are in the reciprocal axes of the conventional cell.", "The remaining notes are on the crystal's structure and ground state.", "In a crystal of molecules, the gap in r²SCAN+rVV10 was typically 35 to 45% narrower than by G₀W₀ in our tests."], "structure": {"cell": {"a": 10.224, "b": 6.11, "c": 11.585, "beta": 113}, "sites": [["C", "2a", 0.0164, 0, 0.1835], ["C", "2a", 0.0173, 0.7111, 0.6346], ["C", "2a", 0.0234, 0.2604, 0.823], ["C", "2a", 0.0841, 0.0974, 0.3187], ["C", "2a", 0.108, 0.6349, 0.9033], ["C", "2a", 0.1749, 0.9312, 0.4141], ["C", "2a", 0.3434, 0.2874, 0.1843], ["C", "2a", 0.3964, 0.546, 0.5661], ["C", "2a", 0.3948, 0.2565, 0.6984], ["C", "2a", 0.4035, 0.176, 0.1115], ["C", "2a", 0.4078, 0.4804, 0.244], ["C", "2a", 0.4079, 0.9405, 0.8356], ["C", "2a", 0.4686, 0.0577, 0.7656], ["C", "2a", 0.4729, 0.7515, 0.8983], ["H", "2a", 0.0424, 0.2718, 0.4603], ["H", "2a", 0.0685, 0.6574, 0.227], ["H", "2a", 0.0694, 0.2081, 0.9208], ["H", "2a", 0.0696, 0.8498, 0.6938], ["H", "2a", 0.0815, 0.8085, 0.8997], ["H", "2a", 0.1023, 0.2374, 0.7821], ["H", "2a", 0.0986, 0.5971, 0.6322], ["H", "2a", 0.1098, 0.8021, 0.4294], ["H", "2a", 0.1377, 0.579, 0.9997], ["H", "2a", 0.199, 0.6136, 0.8774], ["H", "2a", 0.2317, 0.0137, 0.5033], ["H", "2a", 0.2524, 0.8567, 0.3826], ["H", "2a", 0.3017, 0.4941, 0.4867], ["H", "2a", 0.3103, 1.0007, 0.8402], ["H", "2a", 0.3543, 0.0255, 0.0647], ["H", "2a", 0.3624, 0.5696, 0.3002], ["H", "2a", 0.3679, 0.6595, 0.6249], ["H", "2a", 0.427, 0.6613, 0.9537], ["H", "2a", 0.4734, 0.6196, 0.5343], ["B", "2a", 0.2161, 0.1907, 0.2082], ["O", "2a", 0.132, 0.0251, 0.1394], ["O", "2a", 0.1827, 0.2601, 0.3058], ["O", "2a", 0.2814, 0.3209, 0.6961], ["O", "2a", 0.466, 0.3567, 0.6378]], "relaxed_in": "r²SCAN+rVV10", "starting_structure": "a measured one from the Crystallography Open Database"}, "values": {"electron_mass_mₑ": 6.3, "electron_masses_by_direction_mₑ": {"along b": 2.2, "at 11° from the normal to the bc plane": "over 50", "at 11° from c": "over 50"}, "electron_density_of_states_mass_mₑ": 11, "effective_density_of_conduction_states_at_300_K_per_cm3": 9.4e+20, "conduction_bottom_at": "near k = (0, 0.41, 0.49)", "distance_to_the_next_conduction_band_eV": 0.0, "hole_mass_mₑ": 43, "hole_masses_by_direction_mₑ": {"along b": 19, "at 16° from the normal to the ab plane": "over 50", "at 16° from a": "over 50"}, "hole_density_of_states_mass_mₑ": 22, "effective_density_of_valence_states_at_300_K_per_cm3": 2.5e+21, "valence_top_at": "near k = (0.5, 0.38, −0.5)", "distance_to_the_next_valence_band_eV": 0.0}, "ground_state": {"method": "r²SCAN+rVV10", "program": "dft", "energy_above_hull_meV_per_atom": 155, "magnetic_order": "none"}, "notes_on_the_results": {"notes": ["Electrons, whose edge lies at a point near k = (0, 0.41, 0.49): 2.16 mₑ along b, 130 at 11° from the normal to the bc plane and 390 at 11° from c, with a harmonic mean of 6.35. Their density-of-states mass, with all bands and valleys, is 11.2 mₑ. At the edge's own wavevector, the next band lies 0.03 eV higher. Among the states within 0.1 eV of the edge, that vertical distance falls to zero.", "The valence band comes within 0.02 eV of its top at a point near k = (0, 0.41, 0.49) too.", "Holes, whose edge lies at a point near k = (0.5, 0.38, −0.5): 18.7 mₑ along b, 88 at 16° from the normal to the ab plane and 220 at 16° from a, with a harmonic mean of 43.1. Their band comes within 0.02 eV of that edge at a point near k = (0, 0.41, 0.49), where the gap counts as direct. Their density-of-states mass, with all bands and valleys, is 21.5 mₑ. At the edge's own wavevector, the next band lies 0.03 eV lower. Among the states within 0.1 eV of the edge, that vertical distance falls to zero."], "on_the_method": {"known_error": "We have no test on crystals of molecules or on bands as narrow as its electrons' and holes', whose masses depend strongly on the functional, and whose real carriers often hop as small polarons."}}, "run_times": {"this_property": ["r²SCAN+rVV10 single point with band energies, 6 runs (76 atoms, 16 k-points): from 22 s (bands at 2 k-points) to 4.5 min (bands at 320 k-points) on 16 vCPUs (Intel Xeon), summing to 14 min.", "BoltzTraP2, band interpolation and Boltzmann transport (76 atoms, 10 bands, 332 irreducible k-points): 4 s on 4 vCPUs (AMD EPYC).", "Together these used 3.7 vCPU-hours."]}}